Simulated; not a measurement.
{"film": "amorphous Al₂SiO₅", "guest": "Sc", "method": "Plane-wave PAW DFT in our DFT code, at Γ, in fixed periodic cells with one added atom of the guest. Many starts were proposed by a learned potential, and r²SCAN found every structure here, with a cutoff of 330 eV, coarse grids and a held total spin. Energies are single points at those structures, with a free spin and the program's search for lower electronic states, in r²SCAN, r²SCAN+rVV10 and PBEsol at 570 eV, and in HSE06 and DD-PBE0 at 510 eV. (The cutoffs are smooth, and the program's warnings quote their upper ends, 10% higher.) Another method may prefer another site, spin or path than r²SCAN's. DD-PBE0 is PBE0 with 1/ε∞ of exact exchange, here 0.39. A full shell with a wide gap was tested for a magnetic state only in r²SCAN. There is no spin–orbit coupling, and no thermal or zero-point term. A cell's highest filled and lowest empty Kohn–Sham levels are given where they lie at the guest, shifted for its images, which can put them outside the gap.", "cells": "The film is modelled by 6 periodic cells, with no surface, which were chosen from 8 for a low energy, a wide gap and few dangling bonds. First the learned potential PET-MAD-S 1.6 quenched them from the melt at a median rate of about 70 K/ps, with springs to keep hot anions from pairing. r²SCAN, in an earlier build of our DFT code, then aged each by keeping whichever of over 100 local disturbances lowered it, and r²SCAN+rVV10 relaxed it to zero stress. This record uses 2 of them.", "check_against_measurements": "We found no measured energy of solution or charge level to check these against. Ten ions' bonds in silica, two silicate glasses and As₂Se₃ were a mean of 3.7% from those in X-ray absorption, and mostly too long, which missed our mark of 3%. The measured ions have compensating charges nearby, which these lack, and six are in a glass of another composition.", "known_errors": "Cells scatter by a median 0.14 eV, and in 10 trials another seed's first search moved the stablest energy by a mean of 0.15 eV (each about 6% of a typical one), and at worst by 0.65 eV. In cells four times as large, 9 energies at charge +1 moved by a mean of 0.02 eV (about 1%), 16 at +2 by 0.10 eV (2%), and 10 at higher charges by 0.25 eV (5%), and at worst by 0.53 eV. About a tenth of charged sites have a potential that is centred away from the guest, and can be further off. VASP's r²SCAN, at the same structures, differed from 21 energies of solution by a mean of 0.04 eV (1.5%). A search twice as hard found a site over 0.1 eV lower for 16 of 81 charges, and ended that much higher for 3. Real films have rarer and deeper sites, and other defects, than a few small cells do, and their density may differ.", "film_alone": {"atoms_in_a_cell": {"Al": 28, "O": 70, "Si": 14}, "density_g_per_cm3": 2.85, "r²SCAN_permittivity_at_Γ_as_a_median_of_three_cells": {"static": 6.53, "optical": 2.55}, "gap_at_Γ_eV": {"r²SCAN": 4.64, "r²SCAN+rVV10": 4.55, "PBEsol": 3.92, "HSE06": 5.75, "DD-PBE0": 7.94}}, "definitions": "An energy of solution is that of moving one atom from its own crystal (hcp Sc, relaxed in each semilocal method on a dense mesh), or from the vacuum, to the lowest site found in a cell. Any electrons go to or from the middle of that method's gap. A real contact sets another Fermi level, and each eV higher adds the charge × 1 eV, so a negative energy needn't mean that the metal dissolves. A charge is the whole cell's, and needn't be the guest's oxidation state. Its images are corrected by Kumagai and Oba's scheme. Charges from 0 to +3 were tried. A learned potential relaxed over 100 starts in a cell, in its voids and its bonds, and at each charge r²SCAN relaxed the lowest few and some others. In cell 1 r²SCAN also started from low sites found there for Sb, Ru and Ta. In cell 2 r²SCAN also started from low sites found there for V, Nb and Ti. The guest replaces no atom, so a slow reaction with the film could end lower. A charge has values only if r²SCAN leaves no loose electron, hole or spin in the film in at least half of the cells, though the film's own bonds may take up or give a pair of electrons. A level under 0 or over the gap lies in a band. Two of the film's atoms count as bonded up to 0.33 Å over their covalent radii's sum, unless both are Si, Ge, B or P and they share two or more N, O or C neighbours. A bond is listed as broken or made only if their distance also changes by over 0.5 Å, and a metal's contacts with metals, Si or Ge aren't listed.", "stablest_charge_at_mid-gap": {"r²SCAN": "+3", "r²SCAN+rVV10": "+3", "PBEsol": "+3", "HSE06": "+3", "DD-PBE0": "+3"}, "its_mean_energy_of_solution_eV": {"from_its_crystal": {"r²SCAN": -3.06, "r²SCAN+rVV10": -3.35, "PBEsol": -3.15}, "from_the_free_atom": {"r²SCAN": -7.07, "r²SCAN+rVV10": -7.55, "PBEsol": -7.68, "HSE06": -7.42, "DD-PBE0": -8.05}}, "references'_moments_μB": {"the_free_atom": 1.0, "an_atom_of_its_crystal": {"r²SCAN": 0.7, "r²SCAN+rVV10": 0.7, "PBEsol": 0.0}}, "mean_charge_levels_over_the_valence_edge_eV": {"r²SCAN": {"+3/+2": 2.95, "+2/+1": 3.01, "+1/0": 3.87}, "r²SCAN+rVV10": {"+3/+2": 2.93, "+2/+1": 2.98, "+1/0": 3.85}, "PBEsol": {"+3/+1": 2.61, "+1/0": 3.59}, "HSE06": {"+3/+2": 3.82, "+2/+1": 3.84, "+1/0": 4.72}, "DD-PBE0": {"+3/+2": 5.1, "+2/+1": 5.3, "+1/0": 5.96}}, "methods_agree_on": {"the_stablest_charge": true, "the_sign_from_its_crystal": true, "the_sign_from_the_free_atom": true}, "by_charge": {"0": {"mean_from_its_crystal_eV": {"r²SCAN": -0.19, "r²SCAN+rVV10": -0.41, "PBEsol": -0.23}, "mean_from_the_free_atom_eV": {"r²SCAN": -4.2, "r²SCAN+rVV10": -4.6, "PBEsol": -4.76, "HSE06": -3.66, "DD-PBE0": -3.59}, "r²SCAN_lowest_sites": {"cell 1": {"from_its_crystal_eV": -0.09, "film's_bonds_changed": {"broken": {"Al–O": 6, "Si–O": 1}, "made": {"Al–O": 6}}, "neighbours_Å": "O 2.10, O 2.13, O 2.16, O 2.17, O 2.33, O 2.72, O 2.90", "guest's_Bader_charge_e": 1.64, "cell's_moment_μB": 1.0, "guest's_Hirshfeld_moment_μB": 0.62, "highest_filled_level": {"over_the_film's_valence_edge_eV": 3.79, "share_on_the_guest": 0.61}, "atoms_within_3.6_Å_of_the_guest_xyz": "O 1.76 1.15 -0.04; O -0.49 1.99 -0.57; O -1.85 0.35 1.07; O -0.50 -1.98 -0.73; O 1.67 -1.51 0.60; O 1.15 -0.85 -2.32; Si 1.12 2.36 -1.08; Al 2.85 -0.17 0.30; O -2.62 0.15 -1.24; Al 0.36 -2.86 0.57; Al -2.29 1.83 -0.41; Si 0.00 -1.95 -2.28; O -0.79 -2.35 1.87; Al -3.08 -0.75 0.26; Al -1.56 1.15 2.63; O 1.36 1.79 -2.57"}, "cell 2": {"from_its_crystal_eV": -0.3, "film's_bonds_changed": {"broken": {"Al–O": 2, "Si–O": 1}, "made": {"Si–O": 1}}, "neighbours_Å": "O 2.05, O 2.20, O 2.31, O 2.33, O 2.55", "guest's_Bader_charge_e": 1.67, "cell's_moment_μB": 1.0, "guest's_Hirshfeld_moment_μB": 0.73, "highest_filled_level": {"over_the_film's_valence_edge_eV": 3.99, "share_on_the_guest": 0.71}, "atoms_within_3.6_Å_of_the_guest_xyz": "O 1.04 -0.57 -1.67; O 1.65 -0.57 1.34; O -0.30 2.23 0.53; O -0.18 -2.17 0.83; O -2.40 0.70 0.48; Si 1.33 -2.19 1.49; O -2.62 -0.43 -1.78; Al -2.00 2.43 0.81; Al 1.19 2.97 1.04; Al 0.40 -0.98 -3.31; Al 2.68 -0.11 -2.30; O 1.53 1.93 2.57; Al 2.32 0.30 2.70"}}}, "+1": {"mean_from_its_crystal_eV": {"r²SCAN": -1.74, "r²SCAN+rVV10": -1.99, "PBEsol": -1.85}, "mean_from_the_free_atom_eV": {"r²SCAN": -5.75, "r²SCAN+rVV10": -6.18, "PBEsol": -6.38, "HSE06": -5.51, "DD-PBE0": -5.59}, "r²SCAN_lowest_sites": {"cell 1": {"from_its_crystal_eV": -1.74, "charge_correction_in_that_eV": 0.34, "film's_bonds_changed": {"broken": {"Al–O": 4, "Si–O": 1}, "made": {"Al–O": 3}}, "neighbours_Å": "O 2.13, O 2.24, O 2.28, O 2.28, O 2.30, O 2.31, Si 2.79", "guest's_Bader_charge_e": 2.02, "cell's_moment_μB": 0, "highest_filled_level": {"over_the_film's_valence_edge_eV": 1.07, "share_on_the_guest": 0.2}, "lowest_empty_level": {"over_the_film's_valence_edge_eV": 3.92, "share_on_the_guest": 0.71}, "atoms_within_3.6_Å_of_the_guest_xyz": "O 0.95 -1.82 0.56; O -0.60 -0.70 -2.05; O 0.50 2.12 -0.67; O 1.13 1.32 1.48; O -1.50 -1.74 0.08; O 2.04 -0.33 -1.02; Si -2.66 0.81 0.29; Si -1.30 -2.04 -1.50; Si 2.42 -1.58 -0.06; Si 1.67 2.49 0.43; O -0.96 0.12 2.90; Al -0.12 1.66 2.67; Al -0.36 -3.16 0.71; Al -0.16 0.43 -3.36; O -1.25 1.87 -2.67; Al 2.82 0.96 -1.95; Al -0.63 3.19 -1.46; O -0.30 -3.33 -1.30; O 1.32 1.33 -3.07"}, "cell 2": {"from_its_crystal_eV": -1.74, "charge_correction_in_that_eV": 0.41, "film's_bonds_changed": {"broken": {"Al–O": 3, "Si–O": 1}, "made": {"Si–O": 1}}, "neighbours_Å": "O 2.03, O 2.09, O 2.11, O 2.18, O 2.19, O 2.92", "guest's_Bader_charge_e": 2.16, "cell's_moment_μB": 0, "lowest_empty_level": {"over_the_film's_valence_edge_eV": 3.39, "share_on_the_guest": 0.8}, "atoms_within_3.6_Å_of_the_guest_xyz": "O 1.10 -0.48 -1.64; O 1.64 -0.42 1.23; O -1.85 0.51 0.86; O -0.13 -2.06 0.70; O -0.02 2.15 0.41; Si 1.40 -2.09 1.35; O -2.38 -0.27 -1.68; Al -1.73 2.28 0.85; Al 0.49 -0.92 -3.32; Al 1.38 3.05 1.01; Al -3.03 -0.44 1.72; Al 2.41 0.32 2.65"}}}, "+2": {"mean_from_its_crystal_eV": {"r²SCAN": -2.43, "r²SCAN+rVV10": -2.69, "PBEsol": -2.37}, "mean_from_the_free_atom_eV": {"r²SCAN": -6.44, "r²SCAN+rVV10": -6.89, "PBEsol": -6.9, "HSE06": -6.47, "DD-PBE0": -6.92}, "r²SCAN_lowest_sites": {"cell 1": {"from_its_crystal_eV": -2.48, "charge_correction_in_that_eV": 0.75, "film's_bonds_changed": {"broken": {"Al–O": 4, "Si–O": 1}, "made": {"Al–O": 5, "Si–O": 1}}, "neighbours_Å": "O 2.04, O 2.18, O 2.18, O 2.42, O 2.47, O 2.95", "guest's_Bader_charge_e": 1.69, "cell's_moment_μB": 1.0, "guest's_Hirshfeld_moment_μB": 0.67, "highest_filled_level": {"over_the_film's_valence_edge_eV": 3.14, "share_on_the_guest": 0.65}, "atoms_within_3.6_Å_of_the_guest_xyz": "O 0.64 -0.61 1.84; O 0.94 -1.07 -1.65; O -1.03 1.78 -0.72; O 0.88 1.96 1.12; O -0.51 -2.41 0.14; O -1.30 0.02 -2.65; Al 1.78 0.81 2.25; Al -0.93 2.77 0.84; Al 0.41 -2.72 -1.35; O -1.84 1.65 1.87; Al 0.51 -2.52 1.79; Si -2.01 1.39 -1.96; Al 0.32 -0.49 -3.19; O 3.28 0.21 1.24; O 2.51 -2.36 0.76"}, "cell 2": {"from_its_crystal_eV": -2.38, "charge_correction_in_that_eV": 1.16, "film's_bonds_changed": {"broken": {"Al–O": 4, "Si–O": 1}, "made": {"Al–O": 2, "Si–O": 1}}, "neighbours_Å": "O 2.15, O 2.22, O 2.24, O 2.25, O 2.36, O 2.46", "guest's_Bader_charge_e": 1.68, "cell's_moment_μB": 1.0, "guest's_Hirshfeld_moment_μB": 0.7, "highest_filled_level": {"over_the_film's_valence_edge_eV": 2.48, "share_on_the_guest": 0.68}, "atoms_within_3.6_Å_of_the_guest_xyz": "O -0.35 2.10 -0.27; O 1.26 -1.83 0.12; O -0.58 -1.16 -1.83; O -0.83 1.01 1.83; O 1.48 0.22 -1.83; O -1.81 -1.62 0.42; Si -2.06 -1.59 -1.20; Si -0.71 2.55 1.28; Si 0.72 -0.87 -2.76; Al 2.75 -1.03 0.66; O -0.14 -1.21 2.84; Si -1.15 0.00 3.08; O 3.36 0.47 -0.02; Si 0.77 -3.36 0.00; O -3.03 -0.49 -1.76; O 2.60 -0.65 2.38"}}}, "+3": {"mean_from_its_crystal_eV": {"r²SCAN": -3.06, "r²SCAN+rVV10": -3.35, "PBEsol": -3.15}, "mean_from_the_free_atom_eV": {"r²SCAN": -7.07, "r²SCAN+rVV10": -7.55, "PBEsol": -7.68, "HSE06": -7.42, "DD-PBE0": -8.05}, "r²SCAN_lowest_sites": {"cell 1": {"from_its_crystal_eV": -3.65, "charge_correction_in_that_eV": 1.51, "film's_bonds_changed": {"broken": {"Al–O": 10, "Si–O": 1}, "made": {"Al–O": 8, "Si–O": 1}}, "neighbours_Å": "O 2.01, O 2.10, O 2.13, O 2.16, O 2.33, O 2.73, O 2.78", "guest's_Bader_charge_e": 2.16, "cell's_moment_μB": 0, "atoms_within_3.6_Å_of_the_guest_xyz": "O 0.79 -0.91 1.60; O 1.04 -1.09 -1.46; O 1.15 1.56 0.87; O -0.58 1.78 -1.08; O -1.49 1.23 1.29; O -1.83 -0.22 -2.01; O -0.53 -2.73 -0.02; Al -1.00 2.69 0.40; Al 2.01 0.51 2.06; Si -1.19 1.19 -2.50; Al 0.56 -2.79 -1.38; Al 0.56 -2.85 1.58; O 0.12 0.71 -3.33; Al 0.80 -0.92 -3.28; O 3.40 -0.14 0.95; Si -1.52 1.24 2.96"}, "cell 2": {"from_its_crystal_eV": -2.48, "charge_correction_in_that_eV": 2.57, "film's_bonds_changed": {"broken": {"Al–O": 7}, "made": {"Al–O": 7}}, "neighbours_Å": "O 1.90, O 2.13, O 2.14, O 2.18, O 2.24", "guest's_Bader_charge_e": 2.16, "cell's_moment_μB": 0, "lowest_empty_level": {"over_the_film's_valence_edge_eV": 2.67, "share_on_the_guest": 0.64}, "atoms_within_3.6_Å_of_the_guest_xyz": "O -1.14 -0.44 -1.46; O 1.97 0.56 -0.55; O -0.18 2.09 -0.44; O 1.02 -1.78 0.75; O -1.14 -0.78 1.77; Al 1.59 2.31 -0.49; O -0.02 1.40 2.62; Al -0.27 -2.38 2.20; Si -1.24 0.35 3.01; Si -2.54 -0.67 -2.22; Al 2.43 -1.60 1.95; Si -1.38 3.25 -0.30"}}}}, "doubts": ["Some of these results are doubtful; see the notes after them."], "notes_on_the_results": {"doubts": ["At charge 0 in cell 2, in r²SCAN, r²SCAN+rVV10, PBEsol and HSE06, an electron lies in the film, away from the guest.", "At charge +1 in cell 2, in r²SCAN, r²SCAN+rVV10, PBEsol and HSE06, an electron lies in the film, away from the guest.", "At charge +2 in cell 1, the charge may only just stay at the guest, as it didn't in the search's first look, which can have been at another site."]}, "run_times": ["the guest's starting places, by geometry alone, 2 runs: 6 to 7 s each on 4 vCPUs (AMD EPYC 9755).", "relaxations with a learned potential, and not DFT, 16 runs (113 atoms): 6 to 23 s each on one shared H100.", "relaxations at each charge, in r²SCAN at the searches' cutoff, in our DFT code, 2 runs (113 atoms): 105 to 157 s each on one H100.", "relaxations at each charge, in r²SCAN at the searches' cutoff, in our DFT code, 10 runs (113 atoms): 129 to 728 s each on 4 vCPUs (AMD EPYC 9755).", "relaxations of the film with the guest taken out, in r²SCAN at the searches' cutoff, in our DFT code, 6 runs (112 atoms): 111 to 548 s each on 4 vCPUs (AMD EPYC 9755).", "single points in r²SCAN, with the search for lower states, in our DFT code, 6 runs (112 atoms): 46 to 218 s each on 8 vCPUs (AMD EPYC 9755).", "single points in r²SCAN, then r²SCAN+rVV10, then PBEsol, with the search for lower states, in our DFT code, 10 runs (112 to 113 atoms): 40 to 248 s each on 8 vCPUs (AMD EPYC, AMD EPYC 9755).", "single points in HSE06, then DD-PBE0, with the search for lower states, in our DFT code, 2 runs (112 atoms): 13 to 15 s each on one H200.", "single points in HSE06, then DD-PBE0, with the search for lower states, in our DFT code, 8 runs (113 atoms): 14 to 33 s each on one H100.", "the free atom in r²SCAN, in our DFT code (1 atoms): 70 s on 8 vCPUs (AMD EPYC).", "the free atom in r²SCAN+rVV10, in our DFT code (1 atoms): 98 s on 8 vCPUs (AMD EPYC).", "the free atom in PBEsol, in our DFT code (1 atoms): 54 s on 8 vCPUs (AMD EPYC).", "the free atom in HSE06, in our DFT code (1 atoms): 101 s on 8 vCPUs (AMD EPYC).", "the free atom in DD-PBE0, in our DFT code (1 atoms): 193 s on 8 vCPUs (AMD EPYC 9755).", "the guest's own crystal, relaxed in r²SCAN, in our DFT code (2 atoms): 36 s on 8 vCPUs (AMD EPYC).", "the guest's own crystal, relaxed in r²SCAN+rVV10, in our DFT code (2 atoms): 35 s on 8 vCPUs (AMD EPYC).", "the guest's own crystal, relaxed in PBEsol, in our DFT code (2 atoms): 18 s on 8 vCPUs (AMD EPYC)."]}